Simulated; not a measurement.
{"formula": "La4Sb2O", "space_group": "P2_1/m", "property": "electric field gradients and quadrupole couplings", "method": {"name": "r²SCAN+rVV10", "program": "dft", "known_error": "In our tests on 74 crystals, none a known magnet or with a U, 83 quadrupole couplings lay typically 10% from the measured ones, but small ones can be far off, and in four salts with nearly degenerate d orbitals Fe's Mössbauer splittings were mostly 1.6 to 3 times too large."}, "notes": ["The gradients are for atoms at rest. Vzz is the tensor's principal value of largest size. A coupling is the size of eQVzz/h, for the isotope's tabulated quadrupole moment Q (Stone, IAEA, INDC(NDS)-0833, 2021). A site's number counts its element's sites in the structure's order.", "Spin–orbit coupling is left out, which can move the gradients at and beside Sb. In our tests it moved some heavy elements' by next to nothing, and Bi's in Bi₂Se₃ by over half.", "At La1, La2, La3 and O, a coarser mesh of k-points may change the gradient by up to a quarter, or by 0.04 × 10²¹ V/m² where it is small.", "The gradients are those of the magnetic state, whose order, uneven filling of the orbitals or slight distortion can give a site a gradient or an asymmetry that the structure's symmetry forbids. Where it makes a site's atoms differ, the largest is given. An NQR line leaves out the hyperfine field of that order, which would split it."], "caution": "The crystal's structure or ground state is in some doubt; see the notes after the results.", "structure": {"cell": {"a": 7.41, "b": 6.721, "c": 8.864, "beta": 106.78}, "sites": [["La", "2e", 0.0962, 0.25, 0.3727], ["La", "2e", 0.1246, 0.25, 0.9293], ["La", "4f", 0.4952, 0.0159, 0.7325], ["Sb", "2e", 0.7447, 0.25, 0.0574], ["Sb", "2e", 0.7876, 0.25, 0.5725], ["O", "2e", 0.2944, 0.25, 0.1981]], "relaxed_in": "r²SCAN+rVV10", "starting_structure": "a calculated one from the Alexandria database"}, "values": {"sites": {"La1": {"Vzz_1e21_V_per_m2": -13.2, "asymmetry": 0.37, "isotope": "139La", "quadrupole_coupling_size_MHz": 65.7, "highest_NQR_line_MHz": 13.9}, "La2": {"Vzz_1e21_V_per_m2": -14.8, "asymmetry": 0.04, "isotope": "139La", "quadrupole_coupling_size_MHz": 73.8, "highest_NQR_line_MHz": 15.8}, "La3": {"Vzz_1e21_V_per_m2": 11.4, "asymmetry": 0.56, "isotope": "139La", "quadrupole_coupling_size_MHz": 56.7, "highest_NQR_line_MHz": 11.8}, "Sb1": {"Vzz_1e21_V_per_m2": -5.64, "asymmetry": 0.05, "Vzz_axis": "at 36° to its shortest bond (to La)", "isotope": "121Sb", "quadrupole_coupling_size_MHz": 74.1, "highest_NQR_line_MHz": 22.2}, "Sb2": {"Vzz_1e21_V_per_m2": -6.3, "asymmetry": 0.37, "Vzz_axis": "at 18° to its shortest bond (to La)", "isotope": "121Sb", "quadrupole_coupling_size_MHz": 82.7, "highest_NQR_line_MHz": 24.2}, "O": {"Vzz_1e21_V_per_m2": 0.68, "asymmetry": 0.36, "isotope": "17O", "quadrupole_coupling_size_MHz": 0.421, "highest_NQR_line_MHz": 0.123}}}, "ground_state": {"method": "r²SCAN+rVV10", "program": "dft", "energy_above_hull_meV_per_atom": 102, "magnetic_order": "antiferromagnetic"}, "notes_on_the_results": {"notes": ["By Löwdin's projections, Sb1's p orbital along the axis of Vzz holds 1.28 electrons, and the two across it 1.28 each on average; Sb2's p orbital along the axis of Vzz holds 1.30 electrons, and the two across it 1.29 each on average. These counts move charge from anions to cations, so they compare only between sites with like neighbours, and to about 0.03 electron. In our tests an imbalance of under 0.2 electron followed the gradient poorly.", "The remaining notes are on the crystal's structure and ground state.", "DFT often gives a metal weak moments that the real one lacks, so this one's may not be real."]}, "run_times": {"this_property": ["r²SCAN+rVV10 single point with electric field gradients, 2 runs (28 atoms, spin-polarised): 3.6 min (72 k-points) and 6.5 min (120 k-points) on 16 vCPUs (Intel Xeon).", "r²SCAN+rVV10 single point (28 atoms, 120 k-points, spin-polarised): 8.6 min on 16 vCPUs (Intel Xeon).", "Together these used 5.0 vCPU-hours."]}}